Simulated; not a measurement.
{"material": "amorphous Ga₀.₇Hf₀.₃O₁.₂N₀.₃ on GaN", "family": "amorphous insulators on GaN and silicon carbide", "design": {"channel": "GaN", "host": "Ga", "guest": "Hf", "share": 0.3, "nitrogen": 0.2}, "what": "one periodic stack of amorphous Ga₀.₇Hf₀.₃O₁.₂N₀.₃ and GaN(0001), with two interfaces", "formula": "Ga155Hf15H18N137O66", "method": "Quenched from the melt with the learned potential PET-MAD, and partly relaxed in r²SCAN with the channel's inner planes held. The barriers use this stack's line-up, HSE06 edges for the channel, and dielectric-dependent PBE0 edges for the vibrating glass. The channel is two mirrored halves, whose backs are capped with hydrogen and face each other across a gap.", "check_against_measurements": {"summary": "Barriers for holes were compared with 18 photoemission values from three groups, mostly of simple oxides on GaN. A change of insulator within one group's values was 0.63 eV off, against 1.03 eV for predicting no change, but among the metal oxides alone it was hardly better than predicting no change. Barriers for electrons failed the same check (1.6 eV off, no better than no change), and oxynitrides, the interface's own dipole and the other properties are unchecked.", "properties": {"barrier for holes": {"bar": "missed, with an error in a change of 0.63 eV, where 0.5 was allowed and predicting no change gives 1.03", "least_change_taken_as_resolved": "0.65 eV"}}, "failed": {"barrier for electrons": "an error in a change of 1.63 eV, against a bar of 0.50 and 1.60 for predicting no change"}}, "known_limit": "Against 12 measured cases on GaN and SiC, ten of this method's conduction edges were within about 0.8 eV, as often high as low. MgO's was about 3 eV too low, and that of an oxide of Al and Ti 1.5 eV too high. So a change in the barrier for electrons between insulators was no better than predicting none.", "caveats": ["By our own rule, a cell is partly crystallised if its cations' strongest Bragg peak is over half a perfect crystal's. Glassy ones have 0.15 to 0.4 of it, and some lie between.", "The hybrid's gaps of these glasses can miss those of real films by about 2 eV either way. Silica's is 9.9 eV against a measured 8.9 (Afanas'ev and Stesmans, 2000), and MgO's barriers on GaN are 2.3 eV for holes and 0.1 for electrons, against a measured 1.2 and 2.8 (Supardan and colleagues, 2019)."], "against_photoemission": "This very pair wasn't compared. In the check's Ga₂O₃ on GaN, the insulator's conduction edge over the channel's valence edge is 0.38 eV below one group's measured value, and the barrier for holes is within 0.1 eV of one group's measured value. Nitrogen moves the valence edge, and this design may miss by another amount.", "quench_ps": 13.8, "partly_crystallised": false, "strongest_bragg_peak_of_the_cations": 0.234, "barriers_ev": {"electrons": 0.735, "holes": 0.421}, "r2scan_gap_at_one_k_point_ev": 1.309, "largest_force_left_ev_angstrom": 0.104, "structure_from_learned_potential": {"lattice_angstrom": [[9.567, 5.524, 0.0], [-9.567, 5.524, 0.0], [0.0, 0.0, 46.568]], "sites_fractional": [["Ga", 0.0017, 0.4964, 0.6023], ["Ga", 0.1662, 0.8324, 0.6015], ["Ga", 0.9992, 0.9977, 0.6013], ["Ga", 0.167, 0.3295, 0.605], ["Ga", 0.3304, 0.6646, 0.6008], ["Ga", 0.3365, 0.1638, 0.6022], ["Ga", 0.4985, 0.4938, 0.6025], ["Ga", 0.6639, 0.8286, 0.6009], ["Ga", 0.4999, 0.9943, 0.6066], ["Ga", 0.6641, 0.3282, 0.5988], ["Ga", 0.8328, 0.6644, 0.5996], ["Ga", 0.8356, 0.1676, 0.6029], ["N", 0.1637, 0.6648, 0.5879], ["N", 0.3363, 0.9976, 0.5895], ["N", 0.1684, 0.1646, 0.5896], ["N", 0.3314, 0.4959, 0.5893], ["N", 0.4986, 0.8312, 0.5884], ["N", 0.4975, 0.3294, 0.5873], ["N", 0.6645, 0.6619, 0.5877], ["N", 0.8323, 0.9987, 0.5888], ["N", 0.6654, 0.1597, 0.5893], ["N", 0.8349, 0.4974, 0.5879], ["N", 0.9995, 0.8321, 0.588], ["N", 0.0029, 0.3309, 0.5889], ["Ga", 0.1661, 0.6663, 0.5464], ["Ga", 0.3348, 1.0, 0.5473], ["Ga", 0.1674, 0.1673, 0.5471], ["Ga", 0.3328, 0.499, 0.5472], ["Ga", 0.4997, 0.8338, 0.5468], ["Ga", 0.4992, 0.3331, 0.546], ["Ga", 0.6658, 0.6658, 0.5462], ["Ga", 0.8333, 0.0002, 0.5467], ["Ga", 0.6661, 0.1642, 0.5471], ["Ga", 0.8342, 0.4998, 0.5461], ["Ga", 0.0003, 0.8336, 0.5461], ["Ga", 0.0008, 0.3329, 0.547], ["N", 0.0, 0.5, 0.533], ["N", 0.1667, 0.8333, 0.533], ["N", 0.0, 0.0, 0.533], ["N", 0.1667, 0.3333, 0.533], ["N", 0.3333, 0.6667, 0.533], ["N", 0.3333, 0.1667, 0.533], ["N", 0.5, 0.5, 0.533], ["N", 0.6667, 0.8333, 0.533], ["N", 0.5, 0.0, 0.533], ["N", 0.6667, 0.3333, 0.533], ["N", 0.8333, 0.6667, 0.533], ["N", 0.8333, 0.1667, 0.533], ["Ga", 0.0, 0.5, 0.491], ["Ga", 0.1667, 0.8333, 0.491], ["Ga", 0.0, 0.0, 0.491], ["Ga", 0.1667, 0.3333, 0.491], ["Ga", 0.3333, 0.6667, 0.491], ["Ga", 0.3333, 0.1667, 0.491], ["Ga", 0.5, 0.5, 0.491], ["Ga", 0.6667, 0.8333, 0.491], ["Ga", 0.5, 0.0, 0.491], ["Ga", 0.6667, 0.3333, 0.491], ["Ga", 0.8333, 0.6667, 0.491], ["Ga", 0.8333, 0.1667, 0.491], ["N", 0.1667, 0.6667, 0.4772], ["N", 0.3333, 1.0, 0.4772], ["N", 0.1667, 0.1667, 0.4772], ["N", 0.3333, 0.5, 0.4772], ["N", 0.5, 0.8333, 0.4772], ["N", 0.5, 0.3333, 0.4772], ["N", 0.6667, 0.6667, 0.4772], ["N", 0.8333, 1.0, 0.4772], ["N", 0.6667, 0.1667, 0.4772], ["N", 0.8333, 0.5, 0.4772], ["N", 0.0, 0.8333, 0.4772], ["N", 1.0, 0.3333, 0.4772], ["Ga", 0.1667, 0.6667, 0.4352], ["Ga", 0.3333, 1.0, 0.4352], ["Ga", 0.1667, 0.1667, 0.4352], ["Ga", 0.3333, 0.5, 0.4352], ["Ga", 0.5, 0.8333, 0.4352], ["Ga", 0.5, 0.3333, 0.4352], ["Ga", 0.6667, 0.6667, 0.4352], ["Ga", 0.8333, 1.0, 0.4352], ["Ga", 0.6667, 0.1667, 0.4352], ["Ga", 0.8333, 0.5, 0.4352], ["Ga", 0.0, 0.8333, 0.4352], ["Ga", 1.0, 0.3333, 0.4352], ["N", 0.0, 0.5, 0.4214], ["N", 0.1667, 0.8333, 0.4214], ["N", 0.0, 0.0, 0.4214], ["N", 0.1667, 0.3333, 0.4214], ["N", 0.3333, 0.6667, 0.4214], ["N", 0.3333, 0.1667, 0.4214], ["N", 0.5, 0.5, 0.4214], ["N", 0.6667, 0.8333, 0.4214], ["N", 0.5, 0.0, 0.4214], ["N", 0.6667, 0.3333, 0.4214], ["N", 0.8333, 0.6667, 0.4214], ["N", 0.8333, 0.1667, 0.4214], ["Ga", 0.0, 0.5, 0.3794], ["Ga", 0.1667, 0.8333, 0.3794], ["Ga", 0.0, 0.0, 0.3794], ["Ga", 0.1667, 0.3333, 0.3794], ["Ga", 0.3333, 0.6667, 0.3794], ["Ga", 0.3333, 0.1667, 0.3794], ["Ga", 0.5, 0.5, 0.3794], ["Ga", 0.6667, 0.8333, 0.3794], ["Ga", 0.5, 0.0, 0.3794], ["Ga", 0.6667, 0.3333, 0.3794], ["Ga", 0.8333, 0.6667, 0.3794], ["Ga", 0.8333, 0.1667, 0.3794], ["N", 0.1667, 0.6667, 0.3657], ["N", 0.3333, 1.0, 0.3657], ["N", 0.1667, 0.1667, 0.3657], ["N", 0.3333, 0.5, 0.3657], ["N", 0.5, 0.8333, 0.3657], ["N", 0.5, 0.3333, 0.3657], ["N", 0.6667, 0.6667, 0.3657], ["N", 0.8333, 1.0, 0.3657], ["N", 0.6667, 0.1667, 0.3657], ["N", 0.8333, 0.5, 0.3657], ["N", 0.0, 0.8333, 0.3657], ["N", 1.0, 0.3333, 0.3657], ["H", 0.3333, 1.0, 0.3438], ["H", 0.1667, 0.1667, 0.3438], ["H", 0.3333, 0.5, 0.3438], ["H", 0.5, 0.8333, 0.3438], ["H", 0.6667, 0.6667, 0.3438], ["H", 0.6667, 0.1667, 0.3438], ["H", 0.8333, 0.5, 0.3438], ["H", 0.0, 0.8333, 0.3438], ["H", 1.0, 0.3333, 0.3438], ["Ga", 0.0025, 0.499, 0.9986], ["Ga", 0.1648, 0.8295, 0.9977], ["Ga", 0.9971, 0.0014, 0.9992], ["Ga", 0.1696, 0.3353, 1.0], ["Ga", 0.3335, 0.6673, 0.0007], ["Ga", 0.3338, 0.166, 0.0029], ["Ga", 0.5017, 0.5016, 0.0022], ["Ga", 0.6674, 0.8336, 0.9992], ["Ga", 0.496, 0.0001, 0.0013], ["Ga", 0.6681, 0.3373, 0.0013], ["Ga", 0.8367, 0.667, 0.0008], ["Ga", 0.8333, 0.1665, 0.9966], ["N", 0.1658, 0.6644, 0.0137], ["N", 0.3274, 0.9957, 0.0147], ["N", 0.1667, 0.1681, 0.014], ["N", 0.3343, 0.5012, 0.0141], ["N", 0.5005, 0.8345, 0.0135], ["N", 0.5007, 0.3346, 0.0151], ["N", 0.6701, 0.6687, 0.0139], ["N", 0.8317, 0.0026, 0.0132], ["N", 0.6678, 0.1678, 0.0124], ["N", 0.8369, 0.4996, 0.014], ["N", 0.0015, 0.8357, 0.0127], ["N", 0.9995, 0.3307, 0.012], ["Ga", 0.1662, 0.6664, 0.0554], ["Ga", 0.3318, 0.9984, 0.0561], ["Ga", 0.1661, 0.1668, 0.0558], ["Ga", 0.3331, 0.5001, 0.0561], ["Ga", 0.5004, 0.8333, 0.0556], ["Ga", 0.5003, 0.3336, 0.0566], ["Ga", 0.6678, 0.6677, 0.0558], ["Ga", 0.8333, 0.001, 0.0551], ["Ga", 0.6677, 0.1668, 0.0552], ["Ga", 0.8344, 0.5001, 0.0558], ["Ga", 0.0011, 0.8342, 0.0551], ["Ga", 0.9993, 0.3327, 0.0549], ["N", 0.0, 0.5, 0.0695], ["N", 0.1667, 0.8333, 0.0695], ["N", 0.0, 0.0, 0.0695], ["N", 0.1667, 0.3333, 0.0695], ["N", 0.3333, 0.6667, 0.0695], ["N", 0.3333, 0.1667, 0.0695], ["N", 0.5, 0.5, 0.0695], ["N", 0.6667, 0.8333, 0.0695], ["N", 0.5, 0.0, 0.0695], ["N", 0.6667, 0.3333, 0.0695], ["N", 0.8333, 0.6667, 0.0695], ["N", 0.8333, 0.1667, 0.0695], ["Ga", 0.0, 0.5, 0.1115], ["Ga", 0.1667, 0.8333, 0.1115], ["Ga", 0.0, 0.0, 0.1115], ["Ga", 0.1667, 0.3333, 0.1115], ["Ga", 0.3333, 0.6667, 0.1115], ["Ga", 0.3333, 0.1667, 0.1115], ["Ga", 0.5, 0.5, 0.1115], ["Ga", 0.6667, 0.8333, 0.1115], ["Ga", 0.5, 0.0, 0.1115], ["Ga", 0.6667, 0.3333, 0.1115], ["Ga", 0.8333, 0.6667, 0.1115], ["Ga", 0.8333, 0.1667, 0.1115], ["N", 0.1667, 0.6667, 0.1253], ["N", 0.3333, 1.0, 0.1253], ["N", 0.1667, 0.1667, 0.1253], ["N", 0.3333, 0.5, 0.1253], ["N", 0.5, 0.8333, 0.1253], ["N", 0.5, 0.3333, 0.1253], ["N", 0.6667, 0.6667, 0.1253], ["N", 0.8333, 1.0, 0.1253], ["N", 0.6667, 0.1667, 0.1253], ["N", 0.8333, 0.5, 0.1253], ["N", 0.0, 0.8333, 0.1253], ["N", 1.0, 0.3333, 0.1253], ["Ga", 0.1667, 0.6667, 0.1673], ["Ga", 0.3333, 1.0, 0.1673], ["Ga", 0.1667, 0.1667, 0.1673], ["Ga", 0.3333, 0.5, 0.1673], ["Ga", 0.5, 0.8333, 0.1673], ["Ga", 0.5, 0.3333, 0.1673], ["Ga", 0.6667, 0.6667, 0.1673], ["Ga", 0.8333, 1.0, 0.1673], ["Ga", 0.6667, 0.1667, 0.1673], ["Ga", 0.8333, 0.5, 0.1673], ["Ga", 0.0, 0.8333, 0.1673], ["Ga", 1.0, 0.3333, 0.1673], ["N", 0.0, 0.5, 0.1811], ["N", 0.1667, 0.8333, 0.1811], ["N", 0.0, 0.0, 0.1811], ["N", 0.1667, 0.3333, 0.1811], ["N", 0.3333, 0.6667, 0.1811], ["N", 0.3333, 0.1667, 0.1811], ["N", 0.5, 0.5, 0.1811], ["N", 0.6667, 0.8333, 0.1811], ["N", 0.5, 0.0, 0.1811], ["N", 0.6667, 0.3333, 0.1811], ["N", 0.8333, 0.6667, 0.1811], ["N", 0.8333, 0.1667, 0.1811], ["Ga", 0.0, 0.5, 0.2231], ["Ga", 0.1667, 0.8333, 0.2231], ["Ga", 0.0, 0.0, 0.2231], ["Ga", 0.1667, 0.3333, 0.2231], ["Ga", 0.3333, 0.6667, 0.2231], ["Ga", 0.3333, 0.1667, 0.2231], ["Ga", 0.5, 0.5, 0.2231], ["Ga", 0.6667, 0.8333, 0.2231], ["Ga", 0.5, 0.0, 0.2231], ["Ga", 0.6667, 0.3333, 0.2231], ["Ga", 0.8333, 0.6667, 0.2231], ["Ga", 0.8333, 0.1667, 0.2231], ["N", 0.1667, 0.6667, 0.2368], ["N", 0.3333, 1.0, 0.2368], ["N", 0.1667, 0.1667, 0.2368], ["N", 0.3333, 0.5, 0.2368], ["N", 0.5, 0.8333, 0.2368], ["N", 0.5, 0.3333, 0.2368], ["N", 0.6667, 0.6667, 0.2368], ["N", 0.8333, 1.0, 0.2368], ["N", 0.6667, 0.1667, 0.2368], ["N", 0.8333, 0.5, 0.2368], ["N", 0.0, 0.8333, 0.2368], ["N", 1.0, 0.3333, 0.2368], ["H", 0.3333, 1.0, 0.2587], ["H", 0.1667, 0.1667, 0.2587], ["H", 0.3333, 0.5, 0.2587], ["H", 0.5, 0.8333, 0.2587], ["H", 0.6667, 0.6667, 0.2587], ["H", 0.6667, 0.1667, 0.2587], ["H", 0.8333, 0.5, 0.2587], ["H", 0.0, 0.8333, 0.2587], ["H", 1.0, 0.3333, 0.2587], ["N", 0.9947, 0.4898, 0.6437], ["O", 0.637, 0.4885, 0.7777], ["Hf", 0.5059, 0.5044, 0.8741], ["Ga", 0.6608, 0.6546, 0.6554], ["Hf", 0.2319, 0.6062, 0.8804], ["O", 0.999, 0.705, 0.686], ["O", 0.1686, 0.5184, 0.6894], ["O", 0.1031, 0.1825, 0.7281], ["Ga", 0.6868, 0.7818, 0.8239], ["O", 0.2718, 0.7036, 0.758], ["O", 0.6612, 0.6999, 0.8603], ["O", 0.918, 0.2661, 0.6998], ["Ga", 0.289, 0.0118, 0.7821], ["O", 0.6576, 0.5605, 0.9069], ["Ga", 0.2961, 0.2906, 0.7264], ["O", 0.3802, 0.161, 0.8106], ["N", 0.7424, 0.4359, 0.6898], ["Hf", 0.8079, 0.9908, 0.6639], ["Hf", 0.3111, 0.6025, 0.7252], ["O", 0.1025, 0.4067, 0.8984], ["O", 0.1749, 0.5424, 0.81], ["O", 0.4336, 0.8967, 0.813], ["O", 0.6856, 0.228, 0.809], ["O", 0.1543, 0.0165, 0.6881], ["O", 0.1782, 0.8836, 0.8104], ["Ga", 0.8051, 0.3146, 0.778], ["N", 0.1705, 0.3234, 0.6472], ["Ga", 0.983, 0.6389, 0.938], ["O", 0.3429, 0.6632, 0.9606], ["O", 0.3138, 0.6692, 0.6404], ["O", 0.6791, 0.8476, 0.9603], ["Ga", 0.3388, 0.5514, 0.8158], ["O", 0.2006, 0.3455, 0.9592], ["N", 0.5274, 0.0803, 0.8529], ["O", 0.4009, 0.2487, 0.7516], ["O", 0.9931, 0.9906, 0.6416], ["N", 0.5095, 0.9735, 0.6468], ["O", 0.4839, 0.1544, 0.698], ["Ga", 0.5128, 0.1712, 0.7401], ["Ga", 0.4141, 0.9932, 0.677], ["N", 0.5049, 0.4864, 0.6434], ["Ga", 0.1018, 0.5546, 0.7763], ["O", 0.337, 0.2998, 0.8657], ["O", 0.667, 0.9786, 0.7815], ["Ga", 0.5663, 0.2543, 0.8337], ["N", 0.7015, 0.2656, 0.7439], ["Hf", 0.8714, 0.041, 0.7879], ["N", 0.6137, 0.4122, 0.8554], ["Ga", 0.2062, 0.1775, 0.6651], ["O", 0.4378, 0.6448, 0.6864], ["Ga", 0.8115, 0.6406, 0.7749], ["Hf", 0.4682, 0.8426, 0.7746], ["O", 0.866, 0.1737, 0.6432], ["Ga", 0.1753, 0.165, 0.9489], ["O", 0.6398, 0.3428, 0.9614], ["Ga", 0.1893, 0.2987, 0.8901], ["O", 0.241, 0.0322, 0.8597], ["O", 0.1606, 0.9816, 0.7552], ["Hf", 0.1234, 0.8371, 0.8864], ["Ga", 0.8305, 0.4893, 0.6533], ["O", 0.6681, 0.9299, 0.6951], ["O", 0.3638, 0.4433, 0.9087], ["Ga", 0.0036, 0.8673, 0.8191], ["O", 0.2275, 0.7687, 0.8596], ["Ga", 0.0199, 0.3467, 0.6636], ["Hf", 0.229, 0.1942, 0.83], ["Ga", 0.4943, 0.1748, 0.9462], ["O", 0.8131, 0.1686, 0.8944], ["Ga", 0.7845, 0.3144, 0.7097], ["O", 0.1406, 0.6837, 0.9099], ["O", 0.1905, 0.1524, 0.9101], ["Ga", 0.3336, 0.9389, 0.8394], ["Ga", 0.6293, 0.0403, 0.8234], ["O", 0.6632, 0.3388, 0.6381], ["Ga", 0.6915, 0.4027, 0.8908], ["O", 0.426, 0.0029, 0.7602], ["O", 0.0669, 0.189, 0.8596], ["O", 0.8272, 0.1738, 0.9549], ["O", 0.3547, 0.5505, 0.8555], ["O", 0.0572, 0.0608, 0.8082], ["Hf", 0.0259, 0.9589, 0.7276], ["Ga", 0.8733, 0.0738, 0.8672], ["N", 0.5559, 0.9508, 0.9163], ["O", 0.4603, 0.0059, 0.9625], ["Ga", 0.357, 0.5162, 0.9439], ["O", 0.5095, 0.6977, 0.8028], ["O", 0.1487, 0.8261, 0.6413], ["Ga", 0.3423, 0.144, 0.8922], ["O", 0.3361, 0.1725, 0.9625], ["O", 0.3763, 0.6912, 0.907], ["N", 0.8496, 0.4567, 0.9118], ["O", 0.0043, 0.0364, 0.9606], ["O", 0.8251, 0.6547, 0.6406], ["O", 0.8295, 0.9348, 0.8963], ["Hf", 0.9285, 0.3438, 0.9251], ["Ga", 0.4559, 0.4165, 0.7741], ["Hf", 0.347, 0.827, 0.9337], ["O", 0.3535, 0.1728, 0.6428], ["O", 0.8604, 0.9692, 0.746], ["N", 0.77, 0.9921, 0.8323], ["O", 0.8881, 0.903, 0.6907], ["Ga", 0.8258, 0.6138, 0.7082], ["O", 0.3619, 0.4651, 0.7448], ["Ga", 0.0259, 0.8643, 0.6642], ["O", 0.8344, 0.6376, 0.9612], ["Hf", 0.5187, 0.3228, 0.6689], ["Hf", 0.7027, 0.8058, 0.722], ["N", 0.6611, 0.8167, 0.6419], ["Hf", 0.7402, 0.9864, 0.9307], ["Ga", 0.5859, 0.0886, 0.8911], ["O", 0.9509, 0.7602, 0.9106], ["O", 0.113, 0.4639, 0.7426], ["O", 0.9178, 0.5224, 0.7782], ["N", 0.8314, 0.7876, 0.8], ["Ga", 0.0051, 0.2729, 0.7388], ["O", 0.9683, 0.8213, 0.8578], ["O", 0.6794, 0.647, 0.6945], ["Ga", 0.4887, 0.7992, 0.6607], ["N", 0.3506, 0.3283, 0.6889], ["O", 0.5184, 0.7496, 0.7407], ["O", 0.9989, 0.4873, 0.9586], ["Ga", 0.3468, 0.4747, 0.6653], ["O", 0.3319, 0.3798, 0.8053], ["Hf", 0.1594, 0.6726, 0.6677], ["Ga", 0.6639, 0.515, 0.9456], ["N", 0.8606, 0.7338, 0.7384], ["O", 0.5109, 0.5174, 0.9619], ["N", 0.5298, 0.2233, 0.9065], ["O", 0.32, 0.8157, 0.6926], ["N", 0.9264, 0.236, 0.7754], ["O", 0.1568, 0.7884, 0.9591], ["Ga", 0.8184, 0.7655, 0.8861], ["O", 0.2926, 0.9622, 0.9104]]}, "structure_after_r2scan": {"lattice_angstrom": [[9.567, 5.524, 0.0], [-9.567, 5.524, 0.0], [0.0, 0.0, 46.568]], "sites_fractional": [["Ga", 0.0025, 0.4977, 0.6028], ["Ga", 0.1671, 0.8336, 0.6017], ["Ga", 0.9994, 0.9981, 0.6013], ["Ga", 0.1679, 0.3306, 0.6055], ["Ga", 0.3313, 0.666, 0.6012], ["Ga", 0.3377, 0.1655, 0.6028], ["Ga", 0.4994, 0.4955, 0.603], ["Ga", 0.6648, 0.8299, 0.6011], ["Ga", 0.5006, 0.9955, 0.6068], ["Ga", 0.6646, 0.3296, 0.5993], ["Ga", 0.8333, 0.6653, 0.5999], ["Ga", 0.8367, 0.1691, 0.6031], ["N", 0.1647, 0.666, 0.5882], ["N", 0.337, 0.9992, 0.5897], ["N", 0.1692, 0.1657, 0.5899], ["N", 0.3321, 0.4972, 0.5896], ["N", 0.4993, 0.8324, 0.5886], ["N", 0.4982, 0.3309, 0.5876], ["N", 0.6654, 0.6631, 0.5879], ["N", 0.8332, 0.0002, 0.5888], ["N", 0.6666, 0.1616, 0.5896], ["N", 0.8356, 0.4984, 0.5881], ["N", 0.0002, 0.8326, 0.588], ["N", 0.0041, 0.3324, 0.5891], ["Ga", 0.1662, 0.6664, 0.5466], ["Ga", 0.3349, 0.0003, 0.5474], ["Ga", 0.1676, 0.1676, 0.5474], ["Ga", 0.3328, 0.4991, 0.5474], ["Ga", 0.4997, 0.834, 0.547], ["Ga", 0.4992, 0.3332, 0.5462], ["Ga", 0.6658, 0.6659, 0.5463], ["Ga", 0.8332, 0.0004, 0.5468], ["Ga", 0.6662, 0.1644, 0.5473], ["Ga", 0.8343, 0.4999, 0.5463], ["Ga", 0.0004, 0.8335, 0.5462], ["Ga", 0.001, 0.3332, 0.5472], ["N", 0.0, 0.5, 0.533], ["N", 0.1667, 0.8333, 0.533], ["N", 0.0, 0.0, 0.533], ["N", 0.1667, 0.3333, 0.533], ["N", 0.3333, 0.6667, 0.533], ["N", 0.3333, 0.1667, 0.533], ["N", 0.5, 0.5, 0.533], ["N", 0.6667, 0.8333, 0.533], ["N", 0.5, 0.0, 0.533], ["N", 0.6667, 0.3333, 0.533], ["N", 0.8333, 0.6667, 0.533], ["N", 0.8333, 0.1667, 0.533], ["Ga", 0.0, 0.5, 0.491], ["Ga", 0.1667, 0.8333, 0.491], ["Ga", 0.0, 0.0, 0.491], ["Ga", 0.1667, 0.3333, 0.491], ["Ga", 0.3333, 0.6667, 0.491], ["Ga", 0.3333, 0.1667, 0.491], ["Ga", 0.5, 0.5, 0.491], ["Ga", 0.6667, 0.8333, 0.491], ["Ga", 0.5, 0.0, 0.491], ["Ga", 0.6667, 0.3333, 0.491], ["Ga", 0.8333, 0.6667, 0.491], ["Ga", 0.8333, 0.1667, 0.491], ["N", 0.1667, 0.6667, 0.4772], ["N", 0.3333, 1.0, 0.4772], ["N", 0.1667, 0.1667, 0.4772], ["N", 0.3333, 0.5, 0.4772], ["N", 0.5, 0.8333, 0.4772], ["N", 0.5, 0.3333, 0.4772], ["N", 0.6667, 0.6667, 0.4772], ["N", 0.8333, 1.0, 0.4772], ["N", 0.6667, 0.1667, 0.4772], ["N", 0.8333, 0.5, 0.4772], ["N", 0.0, 0.8333, 0.4772], ["N", 1.0, 0.3333, 0.4772], ["Ga", 0.1667, 0.6667, 0.4352], ["Ga", 0.3333, 1.0, 0.4352], ["Ga", 0.1667, 0.1667, 0.4352], ["Ga", 0.3333, 0.5, 0.4352], ["Ga", 0.5, 0.8333, 0.4352], ["Ga", 0.5, 0.3333, 0.4352], ["Ga", 0.6667, 0.6667, 0.4352], ["Ga", 0.8333, 1.0, 0.4352], ["Ga", 0.6667, 0.1667, 0.4352], ["Ga", 0.8333, 0.5, 0.4352], ["Ga", 0.0, 0.8333, 0.4352], ["Ga", 1.0, 0.3333, 0.4352], ["N", 0.0, 0.5, 0.4214], ["N", 0.1667, 0.8333, 0.4214], ["N", 0.0, 0.0, 0.4214], ["N", 0.1667, 0.3333, 0.4214], ["N", 0.3333, 0.6667, 0.4214], ["N", 0.3333, 0.1667, 0.4214], ["N", 0.5, 0.5, 0.4214], ["N", 0.6667, 0.8333, 0.4214], ["N", 0.5, 0.0, 0.4214], ["N", 0.6667, 0.3333, 0.4214], ["N", 0.8333, 0.6667, 0.4214], ["N", 0.8333, 0.1667, 0.4214], ["Ga", 0.0, 0.5, 0.3794], ["Ga", 0.1667, 0.8333, 0.3794], ["Ga", 0.0, 0.0, 0.3794], ["Ga", 0.1667, 0.3333, 0.3794], ["Ga", 0.3333, 0.6667, 0.3794], ["Ga", 0.3333, 0.1667, 0.3794], ["Ga", 0.5, 0.5, 0.3794], ["Ga", 0.6667, 0.8333, 0.3794], ["Ga", 0.5, 0.0, 0.3794], ["Ga", 0.6667, 0.3333, 0.3794], ["Ga", 0.8333, 0.6667, 0.3794], ["Ga", 0.8333, 0.1667, 0.3794], ["N", 0.1667, 0.6667, 0.3657], ["N", 0.3333, 1.0, 0.3657], ["N", 0.1667, 0.1667, 0.3657], ["N", 0.3333, 0.5, 0.3657], ["N", 0.5, 0.8333, 0.3657], ["N", 0.5, 0.3333, 0.3657], ["N", 0.6667, 0.6667, 0.3657], ["N", 0.8333, 1.0, 0.3657], ["N", 0.6667, 0.1667, 0.3657], ["N", 0.8333, 0.5, 0.3657], ["N", 0.0, 0.8333, 0.3657], ["N", 1.0, 0.3333, 0.3657], ["H", 0.3333, 1.0, 0.3438], ["H", 0.1667, 0.1667, 0.3438], ["H", 0.3333, 0.5, 0.3438], ["H", 0.5, 0.8333, 0.3438], ["H", 0.6667, 0.6667, 0.3438], ["H", 0.6667, 0.1667, 0.3438], ["H", 0.8333, 0.5, 0.3438], ["H", 0.0, 0.8333, 0.3438], ["H", 1.0, 0.3333, 0.3438], ["Ga", 0.0018, 0.5007, 0.9986], ["Ga", 0.1643, 0.831, 0.9979], ["Ga", 0.9968, 0.0029, 0.9993], ["Ga", 0.1688, 0.3368, 0.0002], ["Ga", 0.3326, 0.6688, 0.0007], ["Ga", 0.3329, 0.167, 0.003], ["Ga", 0.5009, 0.5023, 0.0023], ["Ga", 0.667, 0.8353, 0.9991], ["Ga", 0.4952, 0.0011, 0.0014], ["Ga", 0.6671, 0.338, 0.0015], ["Ga", 0.8359, 0.6682, 0.0006], ["Ga", 0.8332, 0.168, 0.9968], ["N", 0.1653, 0.6657, 0.0138], ["N", 0.327, 0.9972, 0.0149], ["N", 0.1662, 0.1696, 0.0142], ["N", 0.3339, 0.5028, 0.0143], ["N", 0.4999, 0.8356, 0.0136], ["N", 0.4998, 0.3354, 0.0154], ["N", 0.6695, 0.6701, 0.0139], ["N", 0.8315, 0.004, 0.0133], ["N", 0.6674, 0.1688, 0.0126], ["N", 0.8362, 0.5009, 0.0141], ["N", 0.0007, 0.8367, 0.0128], ["N", 0.9992, 0.3324, 0.0123], ["Ga", 0.1662, 0.6666, 0.0554], ["Ga", 0.3316, 0.9985, 0.0561], ["Ga", 0.166, 0.1669, 0.0558], ["Ga", 0.333, 0.5003, 0.056], ["Ga", 0.5003, 0.8335, 0.0555], ["Ga", 0.5001, 0.3336, 0.0566], ["Ga", 0.6678, 0.668, 0.0557], ["Ga", 0.8332, 0.001, 0.0551], ["Ga", 0.6676, 0.1668, 0.0552], ["Ga", 0.8344, 0.5003, 0.0557], ["Ga", 0.0009, 0.8343, 0.055], ["Ga", 0.9993, 0.3329, 0.0548], ["N", 0.0, 0.5, 0.0695], ["N", 0.1667, 0.8333, 0.0695], ["N", 0.0, 0.0, 0.0695], ["N", 0.1667, 0.3333, 0.0695], ["N", 0.3333, 0.6667, 0.0695], ["N", 0.3333, 0.1667, 0.0695], ["N", 0.5, 0.5, 0.0695], ["N", 0.6667, 0.8333, 0.0695], ["N", 0.5, 0.0, 0.0695], ["N", 0.6667, 0.3333, 0.0695], ["N", 0.8333, 0.6667, 0.0695], ["N", 0.8333, 0.1667, 0.0695], ["Ga", 0.0, 0.5, 0.1115], ["Ga", 0.1667, 0.8333, 0.1115], ["Ga", 0.0, 0.0, 0.1115], ["Ga", 0.1667, 0.3333, 0.1115], ["Ga", 0.3333, 0.6667, 0.1115], ["Ga", 0.3333, 0.1667, 0.1115], ["Ga", 0.5, 0.5, 0.1115], ["Ga", 0.6667, 0.8333, 0.1115], ["Ga", 0.5, 0.0, 0.1115], ["Ga", 0.6667, 0.3333, 0.1115], ["Ga", 0.8333, 0.6667, 0.1115], ["Ga", 0.8333, 0.1667, 0.1115], ["N", 0.1667, 0.6667, 0.1253], ["N", 0.3333, 1.0, 0.1253], ["N", 0.1667, 0.1667, 0.1253], ["N", 0.3333, 0.5, 0.1253], ["N", 0.5, 0.8333, 0.1253], ["N", 0.5, 0.3333, 0.1253], ["N", 0.6667, 0.6667, 0.1253], ["N", 0.8333, 1.0, 0.1253], ["N", 0.6667, 0.1667, 0.1253], ["N", 0.8333, 0.5, 0.1253], ["N", 0.0, 0.8333, 0.1253], ["N", 1.0, 0.3333, 0.1253], ["Ga", 0.1667, 0.6667, 0.1673], ["Ga", 0.3333, 1.0, 0.1673], ["Ga", 0.1667, 0.1667, 0.1673], ["Ga", 0.3333, 0.5, 0.1673], ["Ga", 0.5, 0.8333, 0.1673], ["Ga", 0.5, 0.3333, 0.1673], ["Ga", 0.6667, 0.6667, 0.1673], ["Ga", 0.8333, 1.0, 0.1673], ["Ga", 0.6667, 0.1667, 0.1673], ["Ga", 0.8333, 0.5, 0.1673], ["Ga", 0.0, 0.8333, 0.1673], ["Ga", 1.0, 0.3333, 0.1673], ["N", 0.0, 0.5, 0.1811], ["N", 0.1667, 0.8333, 0.1811], ["N", 0.0, 0.0, 0.1811], ["N", 0.1667, 0.3333, 0.1811], ["N", 0.3333, 0.6667, 0.1811], ["N", 0.3333, 0.1667, 0.1811], ["N", 0.5, 0.5, 0.1811], ["N", 0.6667, 0.8333, 0.1811], ["N", 0.5, 0.0, 0.1811], ["N", 0.6667, 0.3333, 0.1811], ["N", 0.8333, 0.6667, 0.1811], ["N", 0.8333, 0.1667, 0.1811], ["Ga", 0.0, 0.5, 0.2231], ["Ga", 0.1667, 0.8333, 0.2231], ["Ga", 0.0, 0.0, 0.2231], ["Ga", 0.1667, 0.3333, 0.2231], ["Ga", 0.3333, 0.6667, 0.2231], ["Ga", 0.3333, 0.1667, 0.2231], ["Ga", 0.5, 0.5, 0.2231], ["Ga", 0.6667, 0.8333, 0.2231], ["Ga", 0.5, 0.0, 0.2231], ["Ga", 0.6667, 0.3333, 0.2231], ["Ga", 0.8333, 0.6667, 0.2231], ["Ga", 0.8333, 0.1667, 0.2231], ["N", 0.1667, 0.6667, 0.2368], ["N", 0.3333, 1.0, 0.2368], ["N", 0.1667, 0.1667, 0.2368], ["N", 0.3333, 0.5, 0.2368], ["N", 0.5, 0.8333, 0.2368], ["N", 0.5, 0.3333, 0.2368], ["N", 0.6667, 0.6667, 0.2368], ["N", 0.8333, 1.0, 0.2368], ["N", 0.6667, 0.1667, 0.2368], ["N", 0.8333, 0.5, 0.2368], ["N", 0.0, 0.8333, 0.2368], ["N", 1.0, 0.3333, 0.2368], ["H", 0.3333, 1.0, 0.2587], ["H", 0.1667, 0.1667, 0.2587], ["H", 0.3333, 0.5, 0.2587], ["H", 0.5, 0.8333, 0.2587], ["H", 0.6667, 0.6667, 0.2587], ["H", 0.6667, 0.1667, 0.2587], ["H", 0.8333, 0.5, 0.2587], ["H", 0.0, 0.8333, 0.2587], ["H", 1.0, 0.3333, 0.2587], ["N", 0.9962, 0.4929, 0.6443], ["O", 0.6403, 0.4944, 0.78], ["Hf", 0.5083, 0.5136, 0.8744], ["Ga", 0.6626, 0.6584, 0.6558], ["Hf", 0.231, 0.6139, 0.8799], ["O", 0.002, 0.7104, 0.6862], ["O", 0.1749, 0.525, 0.6897], ["O", 0.1063, 0.1897, 0.7289], ["Ga", 0.6898, 0.7913, 0.8243], ["O", 0.2758, 0.7131, 0.7584], ["O", 0.6638, 0.7087, 0.8608], ["O", 0.9218, 0.2738, 0.7001], ["Ga", 0.2921, 0.0229, 0.7823], ["O", 0.6516, 0.5606, 0.9076], ["Ga", 0.2994, 0.2986, 0.7274], ["O", 0.3836, 0.1713, 0.8109], ["N", 0.7448, 0.4411, 0.6904], ["Hf", 0.8109, 0.9938, 0.6638], ["Hf", 0.3158, 0.6104, 0.7261], ["O", 0.1036, 0.4159, 0.8989], ["O", 0.1789, 0.5541, 0.8105], ["O", 0.4361, 0.9031, 0.8136], ["O", 0.6908, 0.2382, 0.8096], ["O", 0.1574, 0.0234, 0.6881], ["O", 0.1818, 0.8948, 0.8106], ["Ga", 0.8093, 0.3242, 0.7785], ["N", 0.1727, 0.3272, 0.6479], ["Ga", 0.9785, 0.6398, 0.9372], ["O", 0.3413, 0.6661, 0.9606], ["O", 0.3163, 0.6725, 0.6409], ["O", 0.6794, 0.8547, 0.9604], ["Ga", 0.3423, 0.5612, 0.8162], ["O", 0.2007, 0.3489, 0.9598], ["N", 0.5293, 0.089, 0.853], ["O", 0.4041, 0.2561, 0.7525], ["O", 0.9877, 0.9862, 0.6414], ["N", 0.5086, 0.9767, 0.647], ["O", 0.4852, 0.1604, 0.6984], ["Ga", 0.5157, 0.1791, 0.7407], ["Ga", 0.4154, 0.0001, 0.6772], ["N", 0.5054, 0.4907, 0.644], ["Ga", 0.1059, 0.5653, 0.7766], ["O", 0.3392, 0.3085, 0.8662], ["O", 0.6706, 0.9891, 0.7821], ["Ga", 0.5682, 0.2635, 0.8334], ["N", 0.7043, 0.2714, 0.7444], ["Hf", 0.8738, 0.0496, 0.788], ["N", 0.6144, 0.4193, 0.8557], ["Ga", 0.2134, 0.1872, 0.6661], ["O", 0.4428, 0.6532, 0.6872], ["Ga", 0.8136, 0.6482, 0.7756], ["Hf", 0.4723, 0.8523, 0.7751], ["O", 0.8676, 0.1766, 0.6434], ["Ga", 0.1749, 0.1693, 0.9488], ["O", 0.6356, 0.3428, 0.9621], ["Ga", 0.1918, 0.3097, 0.89], ["O", 0.2436, 0.0418, 0.8599], ["O", 0.1622, 0.9902, 0.7556], ["Hf", 0.1238, 0.8457, 0.8864], ["Ga", 0.832, 0.4929, 0.6538], ["O", 0.6694, 0.9345, 0.6947], ["O", 0.3637, 0.4528, 0.9089], ["Ga", 0.0069, 0.8787, 0.8189], ["O", 0.2276, 0.7777, 0.8597], ["Ga", 0.0219, 0.3507, 0.6638], ["Hf", 0.2316, 0.2029, 0.8305], ["Ga", 0.4912, 0.1757, 0.9462], ["O", 0.8162, 0.1765, 0.895], ["Ga", 0.7857, 0.3184, 0.71], ["O", 0.1362, 0.6886, 0.9096], ["O", 0.1914, 0.162, 0.9101], ["Ga", 0.3356, 0.9474, 0.8395], ["Ga", 0.6319, 0.0492, 0.8236], ["O", 0.6638, 0.3423, 0.6386], ["Ga", 0.6894, 0.4078, 0.8912], ["O", 0.4293, 0.0121, 0.761], ["O", 0.0699, 0.1997, 0.8597], ["O", 0.8294, 0.1785, 0.9554], ["O", 0.3552, 0.5586, 0.8558], ["O", 0.0596, 0.0713, 0.8086], ["Hf", 0.0275, 0.9644, 0.7279], ["Ga", 0.8766, 0.0844, 0.8672], ["N", 0.556, 0.9598, 0.9172], ["O", 0.4566, 0.0072, 0.963], ["Ga", 0.3567, 0.5196, 0.9444], ["O", 0.5128, 0.7078, 0.8034], ["O", 0.1513, 0.8298, 0.6415], ["Ga", 0.3432, 0.1529, 0.8923], ["O", 0.3342, 0.1748, 0.9629], ["O", 0.3749, 0.7023, 0.9064], ["N", 0.8456, 0.4612, 0.9131], ["O", 0.0055, 0.0398, 0.961], ["O", 0.8252, 0.6561, 0.6407], ["O", 0.8331, 0.9456, 0.8964], ["Hf", 0.9279, 0.3482, 0.9252], ["Ga", 0.4598, 0.4234, 0.7753], ["Hf", 0.3434, 0.8317, 0.9336], ["O", 0.3566, 0.1774, 0.6435], ["O", 0.8615, 0.9743, 0.7463], ["N", 0.7724, 0.0003, 0.8326], ["O", 0.8903, 0.9092, 0.6913], ["Ga", 0.8289, 0.6206, 0.7086], ["O", 0.3666, 0.4734, 0.7457], ["Ga", 0.0301, 0.8699, 0.6645], ["O", 0.8322, 0.6391, 0.9613], ["Hf", 0.5227, 0.3289, 0.6696], ["Hf", 0.7046, 0.8121, 0.7222], ["N", 0.6624, 0.8197, 0.6421], ["Hf", 0.7407, 0.9928, 0.9306], ["Ga", 0.5834, 0.0941, 0.8913], ["O", 0.9481, 0.764, 0.9102], ["O", 0.1171, 0.4728, 0.743], ["O", 0.9214, 0.5313, 0.7786], ["N", 0.8334, 0.7953, 0.8005], ["Ga", 0.0089, 0.2816, 0.7392], ["O", 0.9726, 0.8368, 0.8578], ["O", 0.6828, 0.6528, 0.6948], ["Ga", 0.4933, 0.8055, 0.6612], ["N", 0.3556, 0.3371, 0.6899], ["O", 0.5223, 0.7586, 0.7413], ["O", 0.9984, 0.49, 0.9589], ["Ga", 0.3486, 0.4823, 0.6661], ["O", 0.3353, 0.3892, 0.8061], ["Hf", 0.1628, 0.6779, 0.6682], ["Ga", 0.662, 0.5147, 0.9457], ["N", 0.8626, 0.7396, 0.7389], ["O", 0.5098, 0.5188, 0.9623], ["N", 0.5285, 0.2289, 0.907], ["O", 0.3207, 0.8234, 0.6929], ["N", 0.9299, 0.245, 0.7758], ["O", 0.1551, 0.7913, 0.9594], ["Ga", 0.8229, 0.7784, 0.8854], ["O", 0.2911, 0.969, 0.911]]}, "definitions": "The barrier for holes is the channel's valence edge less the insulator's, and that for electrons is the insulator's conduction edge less the channel's. By our own rule, the glass's valence edge passes over one filled level for every 20 anions, which in oxides usually puts it 0.2 to 0.7 eV under the highest, and with nitrogen can put it further. Its conduction edge passes over up to as many empty levels that are spread over fewer than ten atoms.", "run_times": ["r²SCAN and HSE06 on the channel's crystal (4 atoms): 11 s on 16 vCPUs (Intel Xeon).", "melt, quench and vibrations of the glass with PET-MAD, 6 runs (115 atoms): 919 to 2,031 s each on 4 vCPUs (AMD EPYC, Intel Xeon).", "r²SCAN relaxation of the glass in the DFT code, 6 runs (115 atoms): 330 to 796 s each on 16 vCPUs (Intel Xeon).", "levels of the glass in the DFT code, once with HSE06 and twice with dielectric-dependent PBE0, 6 runs (115 atoms): 589 to 948 s each on 16 vCPUs (Intel Xeon).", "melt and quench of the insulator on the channel with PET-MAD, 10 runs (301 atoms): 1,231 to 2,508 s each on 16 vCPUs (AMD EPYC).", "r²SCAN relaxation of the stack in the DFT code, 10 runs (391 atoms): 452 to 1,225 s each on 16 vCPUs (AMD EPYC, Intel Xeon)."]}